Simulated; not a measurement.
{"formula": "Ba2YInSe5", "space_group": "Cmc2_1", "property": "Raman spectrum", "method": {"name": "harmonic modes at Γ, from force constants by displacements in r²SCAN+rVV10, and Born charges and Raman tensors by perturbation theory in r²SCAN, with Placzek's formula for a powder's areas at 532 nm and 300 K, off resonance", "program": "The DFT code, with our own scripts for the modes, their symmetries and their areas", "known_error": "In our tests on 40 insulators, half of 110 measured Raman lines were met within 1.4%, and nine in ten within 7%; the line of largest area was the one that is measured strongest in 8 of 10 crystals (whose spectra we took from memory), and no efficiency was set against a measured one."}, "notes": ["Strongest means of largest area. Widths aren't calculated, and a narrow line may stand taller.", "Only a few kinds of bond are examined in naming a mode's motion, so it may also stretch others.", "Polar modes are given at their transverse frequencies, with only the Raman area that is scattered within about 15 cm⁻¹ of those. Their longitudinal and oblique waves scatter at other frequencies, and are left out of the lines, the total and the shares.", "Stability away from Γ wasn't calculated.", "The remaining notes are on the crystal's structure and ground state.", "The gap in r²SCAN+rVV10 is typically 20 to 30% too narrow, by our tests."], "caution": "Some of these results are doubtful; see the notes after them.", "values": {"lines_allowed_by_symmetry": 51, "strongest_line_cm-1": 174, "strongest_line_percent_of_area": 22, "strongest_line_efficiency_1e-9_per_cm_per_sr": 1100, "total_efficiency_1e-9_per_cm_per_sr": 5100, "lines": [{"frequency_cm-1": 38, "symmetry": "A1", "area_percent_of_strongest": null, "kinetic_energy_and_motion": "Se 51%, Ba 25%"}, {"frequency_cm-1": 43, "symmetry": "A1", "area_percent_of_strongest": null, "kinetic_energy_and_motion": "In 34%, Ba 32%, Se 31%"}, {"frequency_cm-1": 47, "symmetry": "A2", "area_percent_of_strongest": null, "kinetic_energy_and_motion": "Se 45%, In 37%, Y 16%"}, {"frequency_cm-1": 49, "symmetry": "B2", "area_percent_of_strongest": null, "kinetic_energy_and_motion": "Ba 55%, Se 28%"}, {"frequency_cm-1": 56, "symmetry": "A2", "area_percent_of_strongest": 5, "kinetic_energy_and_motion": "Ba 61%, Se 30%"}, {"frequency_cm-1": 57, "symmetry": "B1", "area_percent_of_strongest": 43, "kinetic_energy_and_motion": "In 41%, Se 33%, Ba 26%"}, {"frequency_cm-1": 59, "symmetry": "B2", "area_percent_of_strongest": 15, "kinetic_energy_and_motion": "Se 52%, In 36%"}, {"frequency_cm-1": 60, "symmetry": "A1", "area_percent_of_strongest": 22, "kinetic_energy_and_motion": "Ba 37%, Se 33%, In 24%"}, {"frequency_cm-1": 63, "symmetry": "A2", "area_percent_of_strongest": "<1", "kinetic_energy_and_motion": "Ba 72%, Se 26%"}, {"frequency_cm-1": 68, "symmetry": "B2", "area_percent_of_strongest": 1, "kinetic_energy_and_motion": "In 34%, Se 30%, Ba 22%"}, {"frequency_cm-1": 71, "symmetry": "B1", "area_percent_of_strongest": 1, "kinetic_energy_and_motion": "Se 49%, Y 29%"}, {"frequency_cm-1": 71, "symmetry": "A1", "area_percent_of_strongest": 9, "kinetic_energy_and_motion": "Ba 48%, Se 30%"}, {"frequency_cm-1": 72, "symmetry": "B2", "area_percent_of_strongest": 4, "kinetic_energy_and_motion": "Ba 46%, Se 28%, In 21%"}, {"frequency_cm-1": 73, "symmetry": "A2", "area_percent_of_strongest": "<1", "kinetic_energy_and_motion": "Se 44%, Y 27%, In 21%"}, {"frequency_cm-1": 79, "symmetry": "B1", "area_percent_of_strongest": "<1", "kinetic_energy_and_motion": "Ba 92%"}, {"frequency_cm-1": 80, "symmetry": "A1", "area_percent_of_strongest": 2, "kinetic_energy_and_motion": "Se 61%, Ba 22%"}, {"frequency_cm-1": 82, "symmetry": "B2", "area_percent_of_strongest": 7, "kinetic_energy_and_motion": "Se 56%, Ba 29%"}, {"frequency_cm-1": 89, "symmetry": "B2", "area_percent_of_strongest": "<1", "kinetic_energy_and_motion": "Ba 78%, Se 16%"}, {"frequency_cm-1": 98, "symmetry": "A1", "area_percent_of_strongest": 6, "kinetic_energy_and_motion": "Ba 68%, Se 25%"}, {"frequency_cm-1": 103, "symmetry": "A1", "area_percent_of_strongest": 13, "kinetic_energy_and_motion": "Ba 54%, Se 37%"}, {"frequency_cm-1": 105, "symmetry": "B1", "area_percent_of_strongest": 15, "kinetic_energy_and_motion": "Se 96%"}, {"frequency_cm-1": 110, "symmetry": "A2", "area_percent_of_strongest": 12, "kinetic_energy_and_motion": "Se 85%"}, {"frequency_cm-1": 113, "symmetry": "B2", "area_percent_of_strongest": "<1", "kinetic_energy_and_motion": "Se 74%, Ba 17%"}, {"frequency_cm-1": 115, "symmetry": "B2", "area_percent_of_strongest": "<1", "kinetic_energy_and_motion": "Se 55%, Ba 42%"}, {"frequency_cm-1": 116, "symmetry": "A2", "area_percent_of_strongest": "<1", "kinetic_energy_and_motion": "Se 77%, Ba 23%"}, {"frequency_cm-1": 118, "symmetry": "B1", "area_percent_of_strongest": "<1", "kinetic_energy_and_motion": "Se 77%, Y 20%"}, {"frequency_cm-1": 118, "symmetry": "A1", "area_percent_of_strongest": "<1", "kinetic_energy_and_motion": "Se 77%, Ba 18%"}, {"frequency_cm-1": 122, "symmetry": "A2", "area_percent_of_strongest": 1, "kinetic_energy_and_motion": "Se 68%, Ba 20%"}, {"frequency_cm-1": 122, "symmetry": "B1", "area_percent_of_strongest": 6, "kinetic_energy_and_motion": "Se 68%, Ba 32%"}, {"frequency_cm-1": 123, "symmetry": "A1", "area_percent_of_strongest": 3, "kinetic_energy_and_motion": "Se 70%, Ba 22%"}, {"frequency_cm-1": 123, "symmetry": "B2", "area_percent_of_strongest": 9, "kinetic_energy_and_motion": "Se 71%, Ba 17%"}, {"frequency_cm-1": 134, "symmetry": "A1", "area_percent_of_strongest": 4, "kinetic_energy_and_motion": "Se 73%, Ba 26%"}, {"frequency_cm-1": 136, "symmetry": "B2", "area_percent_of_strongest": 2, "kinetic_energy_and_motion": "Se 77%, Ba 16%"}, {"frequency_cm-1": 142, "symmetry": "B2", "area_percent_of_strongest": 3, "kinetic_energy_and_motion": "Se 75%, Ba 20%"}, {"frequency_cm-1": 146, "symmetry": "A1", "area_percent_of_strongest": 12, "kinetic_energy_and_motion": "Se 84%"}, {"frequency_cm-1": 153, "symmetry": "B1", "area_percent_of_strongest": 2, "kinetic_energy_and_motion": "Se 59%, Y 39%"}, {"frequency_cm-1": 154, "symmetry": "A2", "area_percent_of_strongest": 2, "kinetic_energy_and_motion": "Se 59%, Y 39%"}, {"frequency_cm-1": 160, "symmetry": "A1", "area_percent_of_strongest": 12, "kinetic_energy_and_motion": "Se 82%"}, {"frequency_cm-1": 161, "symmetry": "B2", "area_percent_of_strongest": 4, "kinetic_energy_and_motion": "Se 71%, In 18%; stretches In–Se"}, {"frequency_cm-1": 168, "symmetry": "B2", "area_percent_of_strongest": 9, "kinetic_energy_and_motion": "Se 90%"}, {"frequency_cm-1": 171, "symmetry": "A1", "area_percent_of_strongest": 36, "kinetic_energy_and_motion": "Se 75%"}, {"frequency_cm-1": 172, "symmetry": "B2", "area_percent_of_strongest": 14, "kinetic_energy_and_motion": "Se 94%"}, {"frequency_cm-1": 174, "symmetry": "A1", "area_percent_of_strongest": 100, "kinetic_energy_and_motion": "Se 89%; stretches In–Se"}, {"frequency_cm-1": 189, "symmetry": "A1", "area_percent_of_strongest": 8, "kinetic_energy_and_motion": "Y 52%, Se 44%"}, {"frequency_cm-1": 191, "symmetry": "B2", "area_percent_of_strongest": 5, "kinetic_energy_and_motion": "Y 51%, Se 47%"}, {"frequency_cm-1": 193, "symmetry": "A1", "area_percent_of_strongest": 15, "kinetic_energy_and_motion": "Y 45%, Se 44%"}, {"frequency_cm-1": 198, "symmetry": "B1", "area_percent_of_strongest": 18, "kinetic_energy_and_motion": "Se 65%, In 35%; stretches In–Se"}, {"frequency_cm-1": 198, "symmetry": "A2", "area_percent_of_strongest": "<1", "kinetic_energy_and_motion": "Se 66%, In 33%; stretches In–Se"}, {"frequency_cm-1": 211, "symmetry": "B2", "area_percent_of_strongest": 5, "kinetic_energy_and_motion": "Y 50%, Se 41%"}, {"frequency_cm-1": 238, "symmetry": "A1", "area_percent_of_strongest": 28, "kinetic_energy_and_motion": "In 51%, Se 48%; stretches In–Se"}, {"frequency_cm-1": 250, "symmetry": "B2", "area_percent_of_strongest": 7, "kinetic_energy_and_motion": "Se 50%, In 48%; stretches In–Se"}], "optical_modes_by_where_symmetry_allows_them": {"Raman": "9A2", "Raman and infrared": "17A1 + 8B1 + 17B2"}, "mean_electronic_permittivity": 6.1}, "structure": {"cell": {"a": 4.27, "b": 18.811, "c": 13.322}, "sites": [["Ba", "4a", 0, 0.1172, 0], ["Ba", "4a", 0, 0.1325, 0.3679], ["Y", "4a", 0, 0.2107, 0.6639], ["In", "4a", 0, 0.4482, 0.2449], ["Se", "4a", 0, 0.05, 0.6314], ["Se", "4a", 0, 0.291, 0.0238], ["Se", "4a", 0, 0.3129, 0.3127], ["Se", "4a", 0, 0.3568, 0.6813], ["Se", "4a", 0, 0.4948, 0.9163]], "relaxed_in": "r²SCAN+rVV10", "starting_structure": "a measured one from the Crystallography Open Database"}, "ground_state": {"method": "r²SCAN+rVV10", "program": "dft", "energy_above_hull_meV_per_atom": 0, "magnetic_order": "none"}, "notes_on_the_results": {"notes": ["Its lines under 50 cm⁻¹ aren't counted among the strongest, in the shares or in the efficiencies. They lie close to the laser's own line, and their areas go nearly as the inverse square of an unsure frequency. As calculated, and in percent of the strongest line above 50 cm⁻¹, those areas are 15 at 38, 31 at 43, under 1 at 47 and under 1 at 49 cm⁻¹.", "In the vibration at 174 cm⁻¹, with the largest move of an atom taken as 0.1 Å, the first-order changes of length include +0.01 to +0.13 Å for In–Se (2.52 to 2.70 Å long, and changing most at 2.70) and −0.09 to +0.01 Å for Ba–Se (3.26 to 3.84 Å long, and changing most at 3.47).", "For the three strongest lines above 50 cm⁻¹, the sites with at least 15% of the kinetic energy are: Se3 (59%) and Se1 (19%) in the A1 line at 174 cm⁻¹; In (41%), Se1 (21%) and Ba1 (15%) in the B1 line at 57 cm⁻¹; Se1 (29%) and Se2 (25%) in the A1 line at 171 cm⁻¹. An element's sites are numbered in the structure's order.", "With a least direct gap of only 1.58 eV in r²SCAN+rVV10, the Raman strengths are rough, and in our test a gap of 1.2 eV gave ZnO the wrong strongest line. They grow fast as a gap narrows, so any error in the gap shows in them, and a laser of 2.33 eV that is near the real gap, or above it, gives other strengths, by resonance."]}, "run_times": {"this_property": ["r²SCAN+rVV10 finite-difference Γ-point phonons with their ground state (18 atoms, 40 k-points): 5.8 min on 16 vCPUs (AMD EPYC).", "r²SCAN DFPT permittivity and Born charges with their ground state (18 atoms, 40 k-points, further k-points of its own for the field's response): 90 s on 16 vCPUs (AMD EPYC).", "r²SCAN DFPT Raman tensors and χ⁽²⁾ with their ground state (18 atoms, 20 k-points, 160-point k-mesh for the density and further k-points of its own for the field's response): 18 min on 16 vCPUs (AMD EPYC).", "Together these used 6.6 vCPU-hours."]}}